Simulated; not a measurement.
{"formula": "BaMg2", "space_group": "P6_3/mmc", "property": "optical response and colour of a metal", "method": {"name": "r²SCAN", "program": "dft", "known_error": "In our tests on 21 metals, its reflectance near 633 nm missed the measured one by 4 percentage points in the median, but by 19 to 28 in copper, TiN and AuAl₂, and in an earlier test by 38 in VN."}, "notes": ["The spectrum is that of independent particles, without local fields or spin–orbit coupling. The free electrons' damping isn't calculated, but taken as 0.1 eV. The transitions between bands are smeared by 0.1 eV, and their lifetimes, which would smooth peaks and dips, are left out.", "A reflectance is a flat surface's at normal incidence, and the colour is that of its mirror reflection in daylight. They and ε are means over polarisations. The film is free-standing and has that mean ε, and the sunlight is AM1.5G. The sphere is far smaller than the wavelength, and a value for a range is a mean over photon energy.", "The lowest plasmon is taken as the first energy at which ε₁ rises through zero with an ε₂ under 2, or under 5 if that zero is sharp. The strongest peak of energy loss can lie far higher. Over 8 eV ε₁ often grazes zero, so the plasmon can be many eV wide, and another zero could have counted. Its energy hasn't been tested against measurement."], "caution": "The crystal's structure or ground state is in some doubt; see the notes after the results.", "structure": {"cell": {"a": 6.677, "c": 10.549}, "sites": [["Ba", "4f", "1/3", "2/3", 0.0556], ["Mg", "2a", 0, 0, 0], ["Mg", "6h", 0.8403, 0.6806, 0.25]], "relaxed_in": "r²SCAN", "starting_structure": "a measured one from the Crystallography Open Database"}, "values": {"unscreened_plasma_energy_of_free_electrons_eV": 2.92, "least_unscreened_plasma_energy_over_polarisations_eV": 1.96, "polarisation_of_plasmon_and_onset": "across c", "lowest_plasmon_eV": 8.78, "interband_onset_eV": null, "reflectance_percent": {"450 nm": 57, "550 nm": 59, "633 nm": 67, "650 nm": 69}, "permittivity_at_633_nm": {"ε1": -9.3, "ε2": 9.3}, "interband_ε2": {"0.5 eV": 75, "0.75 eV": 63, "1 eV": 43, "1.25 eV": 30, "1.5 eV": 19, "2 eV": 9.0, "3 eV": 6.3, "5 eV": 1.8}, "plasmonic_quality_−ε1/ε2_at_633_nm": 1.0, "colour_CIELAB": {"L*": 82, "a*": 3, "b*": 2, "C*": 3}, "sunlight_absorbed_by_an_opaque_piece_percent": 32, "daylight_through_a_10_nm_film_percent": 39, "width_of_hyperbolic_range_eV": 0.0, "absorption_of_a_small_sphere_in_water_um2_per_um3": {"400 to 700 nm": 29, "700 to 1350 nm": 4.7}, "mean_interband_ε2_from_800_to_2500_nm": 44}, "ground_state": {"method": "r²SCAN", "program": "dft", "energy_above_hull_meV_per_atom": 0, "magnetic_order": "none"}, "notes_on_the_results": {"notes": ["The free electrons' plasma energy is 2.92 eV (3.3 across c and 2.0 along c). The plasmon is given for light polarised across c, where the crystal conducts best. With the transitions between bands, the lowest plasmon lies at 8.78 eV, where that polarisation's ε₁ rises through zero and ε₂, with the free electrons' part, is 0.22.", "For light polarised across c, the ε₂ of the transitions between bands is already over 1 at 0.3 eV, the lowest energy that is looked at, so no onset is given. A clear window, in which it stays under 1 just above the plasmon, is looked for only where the plasmon lies under 5 eV.", "At 633 nm, depending on the polarisation, it reflects 66% across c and 71% along c, a contrast of 5 points.", "Between 0.5 and 5 eV, a small sphere of it in water absorbs with its most prominent peak at 4.92 eV, where its cross-section for each volume is 257 μm² per μm³ and ε is −2.8 + 1.6i. The sphere's plasmon needs ε₁ near −3.5 and a small ε₂.", "From 0.3 eV, the lowest energy that is looked at, to 0.46 eV, ε₁ is negative for one polarisation and positive for another, and that is the widest of several such stretches. But to count as hyperbolic it has to be larger in size than ε₂ in both, and no such range is 0.05 eV wide. Within that stretch it comes nearest at 0.30 eV, where ε is −63 + 137i across c and 32 + 149i along c.", "The remaining notes are on the crystal's structure and ground state.", "Learned potentials relaxed some other structures of this formula and put them higher, and DFT didn't calculate them, so one may still be lower."]}, "run_times": {"this_property": ["r²SCAN single point with independent-particle optics (12 atoms, 196 k-points, 128 empty bands): 29 min on 4 vCPUs (AMD EPYC)."]}}